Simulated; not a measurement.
{"formula": "Zr6CoRh2", "space_group": "Amm2", "property": "orbital make-up of the electronic states", "method": {"name": "r²SCAN, with Löwdin's projections of the states", "program": "our DFT code", "known_error": "In our tests on 61 crystals, our DFT code and VASP agreed within 0.05 eV on a centre and 1 point on a share nine times in ten, but another choice of orbitals often changes a share by 10 to 60% of itself, and typically moves a centre by 0.1 eV, or by 0.3 for an early metal's d and 0.7 for a metal's p."}, "notes": ["Our DFT code projects the states on free atoms' orbitals, made orthogonal by Löwdin's method, and our own script averages over energy, so counts and shares are approximate.", "A shell's centre is the mean energy of the middle 80% of its filled states, over all its element's atoms, and its marks are the means around their 10% and 90% points. Its count includes its share of the bonds, so a formally empty shell has one too.", "Energies are from the Fermi level, and states are counted down to −12 eV, or −17 for Zr 4d. A shell may have gaps between its marks, so its centre is a mean and needn't be a level. Weight in a distant band can pull a mark far out, and the centre too.", "Densities of states are of both spins, and are converged to about 5%, except beside narrow peaks and in dips. Those at the Fermi level are averaged over about 0.1 eV, so beside a steep edge they take in its tail.", "The rest of the states lies in shells that aren't named, such as most elements' outer s, or in no orbital, as between the atoms. Most metals' empty p shells aren't projected on, so their neighbours' counts and shares take in part of that weight.", "The remaining notes are on the crystal's structure and ground state.", "r²SCAN puts the magnetic metals Cr, Fe and Co too low in energy beside many of their compounds, so one that has been made can seem unstable, most of all where that element is among its competing phases."], "values": {"filled_shells": {"Zr 4d": {"electrons_per_atom": 3.1, "centre_eV": -2.02, "lower_mark_eV": -3.8, "upper_mark_eV": -0.4}, "Co 3d": {"electrons_per_atom": 7.9, "centre_eV": -2.3, "lower_mark_eV": -3.2, "upper_mark_eV": -1.2}, "Rh 4d": {"electrons_per_atom": 8.3, "centre_eV": -3.05, "lower_mark_eV": -3.9, "upper_mark_eV": -1.7}}, "states_at_the_fermi_level_per_eV_per_atom": 0.84, "mean_states_per_eV_per_atom_in_ranges_from_the_fermi_level": {"−1.5 to 0 eV": 0.85, "−0.3 to 0 eV": 0.77, "0 to 0.3 eV": 1.04, "0 to 1.5 eV": 1.05}, "shares_at_the_fermi_level_percent": {"Zr 4d": 68, "Rh 4d": 10, "Co 3d": 6, "the rest": 16}, "states_at_the_fermi_level_per_eV_per_atom_of_its_element": {"Zr 4d": 0.85, "Co 3d": 0.49, "Rh 4d": 0.36}}, "structure": {"cell": {"a": 3.382, "b": 14.117, "c": 7.313}, "sites": [["Zr", "2a", 0, 0, 0], ["Zr", "2b", 0.5, 0, 0.3577], ["Zr", "4d", 0, 0.1869, 0.3328], ["Zr", "4e", 0.5, 0.1307, 0.6978], ["Co", "2a", 0, 0, 0.6299], ["Rh", "4e", 0.5, 0.1606, 0.0479]], "relaxed_in": "r²SCAN", "starting_structure": "a calculated one from the Alexandria database"}, "ground_state": {"method": "r²SCAN", "program": "our DFT code", "energy_above_hull_meV_per_atom": 63, "magnetic_order": "none"}, "notes_on_the_results": {"notes": ["Within 1.5 eV of the Fermi level the density of states, per eV and atom and averaged over about 0.1 eV, is highest (1.19) at the upper end of that range. Within 1.5 eV of the Fermi level it is lowest (0.73) at −1.20 eV."]}, "run_times": {"this_property": ["Our DFT code, r²SCAN single point with density of states (9 atoms, 396 k-points, 1,900-point k-mesh for the density of states): 58 s on 16 vCPUs (AMD EPYC)."]}}